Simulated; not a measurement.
{"material": "amorphous Fe₈₆B₁₄", "nominal_atomic_percent": {"B": 14.0, "Fe": 86.0}, "how_its_cells_were_made": "The learned potential PET-OMat-S 1.0 cooled 4 melts of about 100 atoms (starting temperature 2400 to 2700 K) at 67 to 73 K/ps, with its pressure corrected to DFT's, to 45% of their starting temperature, and then to 300 K in a few ps. VASP, in r²SCAN at one k-point, with collinear spin from a ferromagnetic start, then relaxed each glass's atoms and volume at 0 K. So fast a quench leaves more disorder than a real glass has, and the composition may really crystallise or unmix.", "cell": "Number 4 of 4. One cell's values scatter about the glass's.", "atoms_in_the_cell": {"B": 14, "Fe": 86}, "structure": {"method": "A learned potential's quench, relaxed in r²SCAN by VASP.", "cubic_cell_side_angstrom": 10.331, "positions_angstrom": {"B": [[0.58, 3.9, 1.76], [5.73, 3.8, 1.61], [7.61, 8.98, 6.63], [0.58, 8.49, 6.59], [9.04, 2.8, 8.9], [5.59, 2.18, 9.16], [0.82, 9.45, 9.41], [9.13, 7.93, 4.04], [9.16, 3.75, 7.47], [2.6, 9.06, 3.79], [4.18, 1.07, 5.59], [3.95, 1.79, 8.66], [8.24, 4.81, 4.76], [6.74, 5.85, 10.01]], "Fe": [[6.54, 0.15, 2.88], [9.06, 7.67, 6.1], [0.55, 1.8, 5.32], [1.25, 3.72, 3.79], [2.88, 2.0, 4.18], [5.95, 5.63, 8.14], [3.44, 0.47, 1.59], [10.17, 2.08, 2.52], [4.93, 8.96, 1.54], [4.59, 3.74, 7.97], [7.18, 9.45, 10.33], [6.35, 9.58, 8.07], [0.49, 2.47, 7.7], [9.64, 9.54, 2.86], [4.28, 3.54, 5.26], [9.85, 9.84, 5.48], [9.07, 9.28, 8.19], [1.31, 0.34, 3.44], [3.62, 7.98, 5.51], [4.02, 5.84, 6.64], [8.42, 4.99, 9.1], [8.43, 5.54, 6.73], [7.98, 0.81, 6.65], [2.93, 8.98, 10.1], [1.34, 5.92, 2.44], [7.14, 3.18, 7.67], [7.64, 9.21, 4.61], [0.5, 4.84, 8.49], [1.04, 7.18, 0.04], [10.03, 6.04, 4.46], [7.44, 2.56, 2.62], [8.31, 2.99, 5.5], [8.68, 1.09, 4.08], [1.18, 6.46, 6.58], [7.54, 5.19, 1.49], [2.79, 1.9, 6.91], [3.42, 7.33, 3.13], [7.5, 6.53, 4.01], [4.82, 2.29, 2.8], [0.93, 0.38, 1.01], [4.23, 10.22, 3.84], [8.34, 7.14, 0.07], [5.58, 9.75, 5.82], [7.52, 8.24, 2.13], [6.18, 1.49, 0.88], [3.74, 4.62, 2.56], [9.63, 7.06, 2.22], [9.24, 4.36, 2.99], [1.0, 7.99, 4.41], [2.51, 3.37, 8.98], [4.72, 5.09, 0.03], [3.35, 6.85, 0.84], [6.22, 1.81, 4.86], [6.33, 4.68, 5.93], [2.21, 0.91, 9.39], [4.86, 0.16, 9.71], [4.55, 7.89, 7.93], [2.42, 5.66, 4.67], [2.3, 10.09, 5.59], [3.71, 10.12, 7.55], [6.3, 4.29, 3.59], [10.03, 7.09, 8.39], [5.59, 6.42, 2.06], [4.91, 5.98, 4.43], [0.56, 2.85, 10.22], [2.03, 8.37, 8.01], [9.69, 8.97, 0.48], [2.23, 4.16, 6.64], [6.6, 3.68, 10.06], [8.53, 0.66, 1.31], [2.11, 4.75, 0.48], [5.57, 7.58, 10.06], [7.44, 1.25, 9.11], [4.16, 2.73, 0.36], [9.79, 0.86, 9.4], [5.62, 8.22, 3.82], [1.64, 8.55, 1.97], [8.71, 3.03, 0.65], [6.27, 7.32, 6.1], [9.96, 5.27, 0.58], [2.18, 2.48, 1.7], [5.45, 1.49, 7.2], [7.44, 7.41, 8.25], [0.85, 0.14, 7.45], [2.86, 6.04, 8.73], [10.33, 4.22, 5.84]]}}, "density": {"method": "The volume that VASP's r²SCAN gave after the learned potential's quench.", "known_error": "Against 31 measured amorphous metals it was 3% high on average, and its root-mean-square error in a change was 9%.", "g_per_cm3": 7.46}}